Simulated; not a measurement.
{"formula": "FrV(SO4)2", "space_group": "P-3", "property": "effective masses", "method": {"name": "r²SCAN+U without spin–orbit coupling or phonons, as the bare bands' conductivity masses, averaged over each edge's carriers at 300 K", "program": "The DFT code and BoltzTraP2 26.3.1"}, "notes": ["A carrier's mass is the harmonic mean over directions.", "The distance to the next band is the least at one k-point, among the states within 0.1 eV of the edge.", "A density-of-states mass is that of one band with both spins which would hold as many carriers.", "The moments are held in their order, which a real crystal may have lost at 300 K. Another order, even of nearly the same energy, can halve or double a heavy mass.", "Values are capped at 50 mₑ. A heavier mass is only rough, and the interpolation's noise can make it far too light.", "These masses can depend strongly on the U, and with the same U two codes differed by a quarter in one of our tests. Real carriers in such a crystal may hop as small polarons, which are left out.", "The remaining notes are on the crystal's structure and ground state.", "Nearly all the compounds of Fr from which the hull is built are copies of like elements' compounds, so a missing competing phase is likelier than usual.", "In our tests on oxides, the gap in r²SCAN with a U missed measured ones by 0.5 eV on average, and was about as often too wide as too narrow.", "r²SCAN+U can choose the wrong magnetic order, or give one to a crystal that really has none."], "caution": "Some of these results are doubtful; see the notes after them.", "structure": {"cell": {"a": 4.91, "c": 9.076}, "sites": [["Fr", "1a", 0, 0, 0], ["V", "1b", 0, 0, 0.5], ["S", "2d", "1/3", "2/3", 0.3156], ["O", "2d", "1/3", "2/3", 0.1554], ["O", "6g", 0.0726, 0.3618, 0.3704]], "relaxed_in": "r²SCAN+U (U = 1 eV on V)", "starting_structure": "a guess, made by putting other elements into another crystal's structure, with its cell estimated from like compounds, by learned potentials and a fit to DFT's volumes"}, "values": {"electron_mass_mₑ": 6.2, "electron_masses_by_direction_mₑ": {"in the ab plane": 4.2, "along c": "over 50"}, "electron_density_of_states_mass_mₑ": 3.8, "effective_density_of_conduction_states_at_300_K_per_cm3": 1.9e+20, "conduction_bottom_at": "Γ", "distance_to_the_next_conduction_band_of_its_spin_eV": 2.04, "distance_to_the_conduction_bottom_of_the_other_spin_eV": 1.29, "hole_mass_mₑ": 5.6, "hole_masses_by_direction_mₑ": {"in the ab plane": 3.8, "along c": "over 50"}, "hole_density_of_states_mass_mₑ": 8.0, "effective_density_of_valence_states_at_300_K_per_cm3": 5.6e+20, "valence_top_at": "L", "distance_to_the_next_valence_band_of_its_spin_eV": 0.1, "distance_to_the_valence_top_of_the_other_spin_eV": 1.56}, "ground_state": {"method": "r²SCAN+U", "program": "dft", "energy_above_hull_meV_per_atom": 0, "magnetic_order": "ferromagnetic", "kind_of_order_is_decided_in_this_method": false}, "notes_on_the_results": {"notes": ["Electrons, whose edge lies at Γ: 4.18 mₑ in the ab plane and 590 along c, with a harmonic mean of 6.24. Their density-of-states mass, that of one band with both spins which would hold as many carriers as all their valleys do, is 3.79 mₑ. At the edge's own wavevector, the next band of its spin lies 2.23 eV higher. Among the states within 0.1 eV of the edge, that vertical distance falls to about 2.04 eV. The other spin's edge lies about 1.29 eV higher.", "Holes, whose edge lies at L: 3.77 mₑ in the ab plane and 870 along c, with a harmonic mean of 5.64. Their density-of-states mass, that of one band with both spins which would hold as many carriers as all their valleys do, is 7.97 mₑ. At the edge's own wavevector, the next band of its spin lies 0.43 eV lower. Among the states within 0.1 eV of the edge, that vertical distance falls to about 0.10 eV. The other spin's edge lies about 1.56 eV lower.", "The gap of these bands, 1.56 eV, is well under HSE06's, 3.22, but HSE06 can overstate the gaps of such compounds, so either may be the nearer.", "The remaining notes are on the crystal's structure and ground state.", "The magnetic order is undecided, since the lowest states are too close to rank with confidence."], "on_the_method": {"known_error": "We have no test on magnets or on bands as narrow as its electrons' and holes', whose masses depend strongly on the functional and the U, and whose real carriers often hop as small polarons."}}, "run_times": {"this_property": ["r²SCAN+U single point with band energies, 5 runs (12 atoms, 256 k-points, spin-polarised): from 15 s (bands at 58 k-points) to 40 s (bands at 320 k-points) on 16 vCPUs, summing to 2.5 min.", "BoltzTraP2, band interpolation and Boltzmann transport (12 atoms, 3 bands, 349 irreducible k-points): 5 s on 4 vCPUs (AMD EPYC).", "Together these used 40 vCPU-minutes."]}}